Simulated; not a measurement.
{"material": "amorphous Zr₀.₆Lu₀.₄O₁.₅₄N₀.₁₇ on 4H-SiC", "family": "amorphous insulators on GaN and silicon carbide", "design": {"channel": "4H-SiC", "host": "Zr", "guest": "Lu", "share": 0.4, "nitrogen": 0.1}, "what": "one periodic stack of partly crystallised Zr₀.₆Lu₀.₄O₁.₅₄N₀.₁₇ and 4H-SiC(0001), with two interfaces", "formula": "Lu14Zr21C120H24N8O63Si120", "method": "Quenched from the melt with the learned potential PET-MAD, and partly relaxed in r²SCAN with the channel's inner planes held. The barriers use this stack's line-up, HSE06 edges for the channel, and dielectric-dependent PBE0 edges for the vibrating glass. The channel is two mirrored halves, whose backs are capped with hydrogen and face each other across a gap.", "check_against_measurements": {"summary": "Barriers for holes were compared with 18 photoemission values from three groups, mostly of simple oxides on GaN. A change of insulator within one group's values was 0.63 eV off, against 1.03 eV for predicting no change, but among the metal oxides alone it was hardly better than predicting no change. Barriers for electrons failed the same check (1.6 eV off, no better than no change), and oxynitrides, the interface's own dipole and the other properties are unchecked.", "properties": {"barrier for holes": {"bar": "missed, with an error in a change of 0.63 eV, where 0.5 was allowed and predicting no change gives 1.03", "least_change_taken_as_resolved": "0.65 eV"}}, "failed": {"barrier for electrons": "an error in a change of 1.63 eV, against a bar of 0.50 and 1.60 for predicting no change"}}, "known_limit": "Against 12 measured cases on GaN and SiC, ten of this method's conduction edges were within about 0.8 eV, as often high as low. MgO's was about 3 eV too low, and that of an oxide of Al and Ti 1.5 eV too high. So a change in the barrier for electrons between insulators was no better than predicting none.", "caveats": ["By our own rule, a cell is partly crystallised if its cations' strongest Bragg peak is over half a perfect crystal's. Glassy ones have 0.15 to 0.4 of it, and some lie between.", "The hybrid's gaps of these glasses can miss those of real films by about 2 eV either way. Silica's is 9.9 eV against a measured 8.9 (Afanas'ev and Stesmans, 2000), and MgO's barriers on GaN are 2.3 eV for holes and 0.1 for electrons, against a measured 1.2 and 2.8 (Supardan and colleagues, 2019)."], "quench_ps": 13.8, "partly_crystallised": true, "strongest_bragg_peak_of_the_cations": 0.528, "barriers_ev": {"electrons": 0.319, "holes": 1.502}, "r2scan_gap_at_one_k_point_ev": 2.388, "largest_force_left_ev_angstrom": 0.061, "structure_from_learned_potential": {"lattice_angstrom": [[9.228, 5.328, 0.0], [-9.228, 5.328, 0.0], [0.0, 0.0, 44.099]], "sites_fractional": [["Si", 0.9995, 0.5051, 0.621], ["Si", 0.1641, 0.8363, 0.6213], ["Si", 0.0015, 0.0053, 0.6205], ["Si", 0.1655, 0.3372, 0.6214], ["Si", 0.3298, 0.6669, 0.6212], ["Si", 0.3314, 0.1711, 0.6225], ["Si", 0.5008, 0.5018, 0.6224], ["Si", 0.6644, 0.8358, 0.6206], ["Si", 0.4971, 0.0022, 0.6199], ["Si", 0.6659, 0.3347, 0.6224], ["Si", 0.8336, 0.6724, 0.6213], ["Si", 0.8301, 0.167, 0.6212], ["C", 0.1662, 0.6702, 0.6069], ["C", 0.3305, 0.0034, 0.6075], ["C", 0.1669, 0.1716, 0.6072], ["C", 0.3334, 0.5022, 0.6076], ["C", 0.4969, 0.8338, 0.6072], ["C", 0.4989, 0.3349, 0.6077], ["C", 0.6658, 0.6691, 0.6074], ["C", 0.8325, 0.0014, 0.607], ["C", 0.665, 0.168, 0.6066], ["C", 0.8325, 0.5041, 0.6078], ["C", 0.9995, 0.8371, 0.6068], ["C", 0.9983, 0.3362, 0.6077], ["Si", 0.1666, 0.6673, 0.5642], ["Si", 0.3328, 0.001, 0.5645], ["Si", 0.1671, 0.1677, 0.5643], ["Si", 0.3334, 0.5001, 0.5645], ["Si", 0.4994, 0.8332, 0.5642], ["Si", 0.4996, 0.3333, 0.5648], ["Si", 0.6665, 0.6667, 0.5644], ["Si", 0.8331, 0.0001, 0.5642], ["Si", 0.6663, 0.1671, 0.5642], ["Si", 0.8329, 0.5006, 0.5646], ["Si", 0.9999, 0.8338, 0.5641], ["Si", 0.9996, 0.3338, 0.5645], ["C", 0.1667, 0.5, 0.5502], ["C", 0.3333, 0.8333, 0.5502], ["C", 0.1667, 1.0, 0.5502], ["C", 0.3333, 0.3333, 0.5502], ["C", 0.5, 0.6667, 0.5502], ["C", 0.5, 0.1667, 0.5502], ["C", 0.6667, 0.5, 0.5502], ["C", 0.8333, 0.8333, 0.5502], ["C", 0.6667, 1.0, 0.5502], ["C", 0.8333, 0.3333, 0.5502], ["C", 0.0, 0.6667, 0.5502], ["C", 0.0, 0.1667, 0.5502], ["Si", 0.1667, 0.5, 0.5072], ["Si", 0.3333, 0.8333, 0.5072], ["Si", 0.1667, 1.0, 0.5072], ["Si", 0.3333, 0.3333, 0.5072], ["Si", 0.5, 0.6667, 0.5072], ["Si", 0.5, 0.1667, 0.5072], ["Si", 0.6667, 0.5, 0.5072], ["Si", 0.8333, 0.8333, 0.5072], ["Si", 0.6667, 1.0, 0.5072], ["Si", 0.8333, 0.3333, 0.5072], ["Si", 0.0, 0.6667, 0.5072], ["Si", 0.0, 0.1667, 0.5072], ["C", 0.1667, 0.6667, 0.4929], ["C", 0.3333, 0.0, 0.4929], ["C", 0.1667, 0.1667, 0.4929], ["C", 0.3333, 0.5, 0.4929], ["C", 0.5, 0.8333, 0.4929], ["C", 0.5, 0.3333, 0.4929], ["C", 0.6667, 0.6667, 0.4929], ["C", 0.8333, 0.0, 0.4929], ["C", 0.6667, 0.1667, 0.4929], ["C", 0.8333, 0.5, 0.4929], ["C", 0.0, 0.8333, 0.4929], ["C", 0.0, 0.3333, 0.4929], ["Si", 0.1667, 0.6667, 0.4501], ["Si", 0.3333, 0.0, 0.4501], ["Si", 0.1667, 0.1667, 0.4501], ["Si", 0.3333, 0.5, 0.4501], ["Si", 0.5, 0.8333, 0.4501], ["Si", 0.5, 0.3333, 0.4501], ["Si", 0.6667, 0.6667, 0.4501], ["Si", 0.8333, 0.0, 0.4501], ["Si", 0.6667, 0.1667, 0.4501], ["Si", 0.8333, 0.5, 0.4501], ["Si", 0.0, 0.8333, 0.4501], ["Si", 0.0, 0.3333, 0.4501], ["C", 1.0, 0.5, 0.436], ["C", 0.1667, 0.8333, 0.436], ["C", 0.0, 0.0, 0.436], ["C", 0.1667, 0.3333, 0.436], ["C", 0.3333, 0.6667, 0.436], ["C", 0.3333, 0.1667, 0.436], ["C", 0.5, 0.5, 0.436], ["C", 0.6667, 0.8333, 0.436], ["C", 0.5, 1.0, 0.436], ["C", 0.6667, 0.3333, 0.436], ["C", 0.8333, 0.6667, 0.436], ["C", 0.8333, 0.1667, 0.436], ["Si", 1.0, 0.5, 0.393], ["Si", 0.1667, 0.8333, 0.393], ["Si", 0.0, 0.0, 0.393], ["Si", 0.1667, 0.3333, 0.393], ["Si", 0.3333, 0.6667, 0.393], ["Si", 0.3333, 0.1667, 0.393], ["Si", 0.5, 0.5, 0.393], ["Si", 0.6667, 0.8333, 0.393], ["Si", 0.5, 1.0, 0.393], ["Si", 0.6667, 0.3333, 0.393], ["Si", 0.8333, 0.6667, 0.393], ["Si", 0.8333, 0.1667, 0.393], ["C", 0.1667, 0.6667, 0.3787], ["C", 0.3333, 0.0, 0.3787], ["C", 0.1667, 0.1667, 0.3787], ["C", 0.3333, 0.5, 0.3787], ["C", 0.5, 0.8333, 0.3787], ["C", 0.5, 0.3333, 0.3787], ["C", 0.6667, 0.6667, 0.3787], ["C", 0.8333, 0.0, 0.3787], ["C", 0.6667, 0.1667, 0.3787], ["C", 0.8333, 0.5, 0.3787], ["C", 0.0, 0.8333, 0.3787], ["C", 0.0, 0.3333, 0.3787], ["H", 0.1667, 0.6667, 0.3545], ["H", 0.3333, 0.0, 0.3545], ["H", 0.1667, 0.1667, 0.3545], ["H", 0.3333, 0.5, 0.3545], ["H", 0.5, 0.8333, 0.3545], ["H", 0.5, 0.3333, 0.3545], ["H", 0.6667, 0.6667, 0.3545], ["H", 0.8333, 0.0, 0.3545], ["H", 0.6667, 0.1667, 0.3545], ["H", 0.8333, 0.5, 0.3545], ["H", 0.0, 0.8333, 0.3545], ["H", 0.0, 0.3333, 0.3545], ["Si", 0.9982, 0.5002, 0.9978], ["Si", 0.1639, 0.8316, 0.9995], ["Si", 0.0029, 0.0029, 0.9987], ["Si", 0.1666, 0.3368, 0.9986], ["Si", 0.3323, 0.6709, 0.0018], ["Si", 0.336, 0.1667, 0.9994], ["Si", 0.4984, 0.5023, 0.9988], ["Si", 0.6662, 0.8338, 0.9981], ["Si", 0.4986, 0.9978, 0.0012], ["Si", 0.667, 0.3328, 0.0013], ["Si", 0.8289, 0.6644, 0.9995], ["Si", 0.8339, 0.1662, 0.9998], ["C", 0.1636, 0.6665, 0.0144], ["C", 0.3315, 0.9988, 0.014], ["C", 0.1686, 0.1692, 0.013], ["C", 0.3321, 0.5014, 0.0138], ["C", 0.5019, 0.8341, 0.0147], ["C", 0.4999, 0.3349, 0.0137], ["C", 0.6649, 0.6675, 0.0135], ["C", 0.8344, 0.9998, 0.0132], ["C", 0.6669, 0.1656, 0.0143], ["C", 0.8328, 0.5005, 0.0141], ["C", 0.9977, 0.8334, 0.0129], ["C", 0.9994, 0.3337, 0.0133], ["Si", 0.1656, 0.6664, 0.057], ["Si", 0.3327, 0.9996, 0.0571], ["Si", 0.1668, 0.1672, 0.0566], ["Si", 0.3329, 0.4999, 0.0569], ["Si", 0.5008, 0.8334, 0.0573], ["Si", 0.4998, 0.3339, 0.0569], ["Si", 0.6663, 0.6668, 0.0566], ["Si", 0.8337, 0.9998, 0.0566], ["Si", 0.6671, 0.1665, 0.0573], ["Si", 0.8335, 0.5004, 0.0569], ["Si", 0.9994, 0.8333, 0.0566], ["Si", 0.0001, 0.3335, 0.0565], ["C", 0.1667, 0.5, 0.0712], ["C", 0.3333, 0.8333, 0.0712], ["C", 0.1667, 1.0, 0.0712], ["C", 0.3333, 0.3333, 0.0712], ["C", 0.5, 0.6667, 0.0712], ["C", 0.5, 0.1667, 0.0712], ["C", 0.6667, 0.5, 0.0712], ["C", 0.8333, 0.8333, 0.0712], ["C", 0.6667, 1.0, 0.0712], ["C", 0.8333, 0.3333, 0.0712], ["C", 0.0, 0.6667, 0.0712], ["C", 0.0, 0.1667, 0.0712], ["Si", 0.1667, 0.5, 0.1142], ["Si", 0.3333, 0.8333, 0.1142], ["Si", 0.1667, 1.0, 0.1142], ["Si", 0.3333, 0.3333, 0.1142], ["Si", 0.5, 0.6667, 0.1142], ["Si", 0.5, 0.1667, 0.1142], ["Si", 0.6667, 0.5, 0.1142], ["Si", 0.8333, 0.8333, 0.1142], ["Si", 0.6667, 1.0, 0.1142], ["Si", 0.8333, 0.3333, 0.1142], ["Si", 0.0, 0.6667, 0.1142], ["Si", 0.0, 0.1667, 0.1142], ["C", 0.1667, 0.6667, 0.1285], ["C", 0.3333, 0.0, 0.1285], ["C", 0.1667, 0.1667, 0.1285], ["C", 0.3333, 0.5, 0.1285], ["C", 0.5, 0.8333, 0.1285], ["C", 0.5, 0.3333, 0.1285], ["C", 0.6667, 0.6667, 0.1285], ["C", 0.8333, 0.0, 0.1285], ["C", 0.6667, 0.1667, 0.1285], ["C", 0.8333, 0.5, 0.1285], ["C", 0.0, 0.8333, 0.1285], ["C", 0.0, 0.3333, 0.1285], ["Si", 0.1667, 0.6667, 0.1713], ["Si", 0.3333, 0.0, 0.1713], ["Si", 0.1667, 0.1667, 0.1713], ["Si", 0.3333, 0.5, 0.1713], ["Si", 0.5, 0.8333, 0.1713], ["Si", 0.5, 0.3333, 0.1713], ["Si", 0.6667, 0.6667, 0.1713], ["Si", 0.8333, 0.0, 0.1713], ["Si", 0.6667, 0.1667, 0.1713], ["Si", 0.8333, 0.5, 0.1713], ["Si", 0.0, 0.8333, 0.1713], ["Si", 0.0, 0.3333, 0.1713], ["C", 1.0, 0.5, 0.1854], ["C", 0.1667, 0.8333, 0.1854], ["C", 0.0, 0.0, 0.1854], ["C", 0.1667, 0.3333, 0.1854], ["C", 0.3333, 0.6667, 0.1854], ["C", 0.3333, 0.1667, 0.1854], ["C", 0.5, 0.5, 0.1854], ["C", 0.6667, 0.8333, 0.1854], ["C", 0.5, 1.0, 0.1854], ["C", 0.6667, 0.3333, 0.1854], ["C", 0.8333, 0.6667, 0.1854], ["C", 0.8333, 0.1667, 0.1854], ["Si", 1.0, 0.5, 0.2284], ["Si", 0.1667, 0.8333, 0.2284], ["Si", 0.0, 0.0, 0.2284], ["Si", 0.1667, 0.3333, 0.2284], ["Si", 0.3333, 0.6667, 0.2284], ["Si", 0.3333, 0.1667, 0.2284], ["Si", 0.5, 0.5, 0.2284], ["Si", 0.6667, 0.8333, 0.2284], ["Si", 0.5, 1.0, 0.2284], ["Si", 0.6667, 0.3333, 0.2284], ["Si", 0.8333, 0.6667, 0.2284], ["Si", 0.8333, 0.1667, 0.2284], ["C", 0.1667, 0.6667, 0.2427], ["C", 0.3333, 0.0, 0.2427], ["C", 0.1667, 0.1667, 0.2427], ["C", 0.3333, 0.5, 0.2427], ["C", 0.5, 0.8333, 0.2427], ["C", 0.5, 0.3333, 0.2427], ["C", 0.6667, 0.6667, 0.2427], ["C", 0.8333, 0.0, 0.2427], ["C", 0.6667, 0.1667, 0.2427], ["C", 0.8333, 0.5, 0.2427], ["C", 0.0, 0.8333, 0.2427], ["C", 0.0, 0.3333, 0.2427], ["H", 0.1667, 0.6667, 0.2669], ["H", 0.3333, 0.0, 0.2669], ["H", 0.1667, 0.1667, 0.2669], ["H", 0.3333, 0.5, 0.2669], ["H", 0.5, 0.8333, 0.2669], ["H", 0.5, 0.3333, 0.2669], ["H", 0.6667, 0.6667, 0.2669], ["H", 0.8333, 0.0, 0.2669], ["H", 0.6667, 0.1667, 0.2669], ["H", 0.8333, 0.5, 0.2669], ["H", 0.0, 0.8333, 0.2669], ["H", 0.0, 0.3333, 0.2669], ["O", 0.0148, 0.0171, 0.9605], ["O", 0.9107, 0.5404, 0.7806], ["Lu", 0.1128, 0.9998, 0.7599], ["O", 0.8778, 0.2797, 0.7786], ["O", 0.4737, 0.0122, 0.9024], ["O", 0.0317, 0.1367, 0.9079], ["Zr", 0.2892, 0.7661, 0.7518], ["O", 0.3055, 0.3825, 0.9027], ["Zr", 0.3436, 0.5323, 0.9374], ["O", 0.352, 0.3445, 0.7151], ["O", 0.9907, 0.5087, 0.7171], ["O", 0.4433, 0.8985, 0.7857], ["O", 0.8306, 0.292, 0.8383], ["Zr", 0.1615, 0.1891, 0.6931], ["O", 0.7694, 0.6011, 0.898], ["O", 0.2243, 0.5768, 0.779], ["O", 0.1586, 0.8366, 0.6585], ["O", 0.3135, 0.6608, 0.9051], ["N", 0.73, 0.9997, 0.7642], ["O", 0.338, 0.1636, 0.962], ["O", 0.3358, 0.6847, 0.9645], ["O", 0.0061, 0.5985, 0.8401], ["O", 0.6636, 0.3244, 0.9637], ["Zr", 0.7053, 0.8052, 0.76], ["Lu", 0.9506, 0.7206, 0.807], ["N", 0.4571, 0.9084, 0.7143], ["O", 0.1109, 0.9111, 0.8359], ["N", 0.8437, 0.9, 0.8762], ["O", 0.2602, 0.1035, 0.894], ["O", 0.0972, 0.3235, 0.7161], ["Zr", 0.2986, 0.3872, 0.8536], ["O", 0.9456, 0.0444, 0.7127], ["O", 0.8943, 0.8464, 0.7784], ["Lu", 0.8329, 0.9793, 0.9306], ["O", 0.6237, 0.2698, 0.7771], ["O", 0.4943, 0.9918, 0.9639], ["O", 0.1982, 0.0418, 0.7144], ["Zr", 0.3217, 0.9747, 0.6917], ["O", 0.0061, 0.0142, 0.6578], ["Lu", 0.9852, 0.3375, 0.9307], ["Zr", 0.5382, 0.3785, 0.692], ["O", 0.8187, 0.6529, 0.9617], ["O", 0.1471, 0.7949, 0.8992], ["O", 0.7923, 0.1426, 0.9049], ["Zr", 0.6638, 0.0955, 0.7967], ["Zr", 0.2959, 0.9399, 0.8109], ["Zr", 0.6966, 0.6887, 0.8664], ["Zr", 0.6638, 0.1638, 0.6851], ["O", 0.1624, 0.3416, 0.6591], ["Zr", 0.9163, 0.1683, 0.7461], ["O", 0.0895, 0.1867, 0.8489], ["O", 0.013, 0.5229, 0.6583], ["O", 0.6609, 0.8359, 0.6582], ["Lu", 0.4059, 0.681, 0.8154], ["O", 0.2002, 0.5041, 0.8427], ["N", 0.6647, 0.3287, 0.6607], ["N", 0.4955, 0.5088, 0.9593], ["O", 0.3217, 0.6575, 0.659], ["Lu", 0.8462, 0.1179, 0.86], ["O", 0.508, 0.5017, 0.6593], ["O", 0.8298, 0.1611, 0.9615], ["O", 0.3142, 0.7968, 0.8407], ["O", 0.4942, 0.177, 0.7056], ["O", 0.4911, 0.1178, 0.8315], ["Zr", 0.4842, 0.7651, 0.6926], ["O", 0.672, 0.8417, 0.9611], ["Lu", 0.2888, 0.4267, 0.7575], ["O", 0.1804, 0.7735, 0.7118], ["O", 0.3189, 0.6061, 0.7195], ["Lu", 0.476, 0.2979, 0.8057], ["Lu", 0.9865, 0.6625, 0.9328], ["O", 0.3475, 0.4073, 0.8063], ["Zr", 0.8394, 0.864, 0.687], ["N", 0.1732, 0.3459, 0.9582], ["Lu", 0.3298, 0.8433, 0.9325], ["Zr", 0.4555, 0.1536, 0.8758], ["Zr", 0.1752, 0.6583, 0.8719], ["Lu", 0.0197, 0.45, 0.8088], ["O", 0.7122, 0.4854, 0.7192], ["O", 0.3186, 0.1702, 0.6602], ["O", 0.982, 0.4891, 0.8965], ["Zr", 0.067, 0.0093, 0.8697], ["O", 0.8464, 0.6947, 0.6588], ["O", 0.6263, 0.3054, 0.8996], ["O", 0.1051, 0.203, 0.7652], ["O", 0.4891, 0.9948, 0.6574], ["O", 0.9213, 0.7823, 0.7158], ["Lu", 0.6385, 0.1529, 0.9341], ["Zr", 0.144, 0.4928, 0.6907], ["O", 0.7525, 0.5979, 0.8348], ["O", 0.5185, 0.6573, 0.7762], ["Zr", 0.2046, 0.1912, 0.9338], ["O", 0.7909, 0.2368, 0.7215], ["N", 0.9931, 0.4999, 0.9593], ["Zr", 0.7913, 0.3978, 0.7496], ["O", 0.6836, 0.9848, 0.8297], ["O", 0.8168, 0.1574, 0.6579], ["O", 0.4534, 0.3266, 0.8534], ["O", 0.6556, 0.7675, 0.7146], ["Lu", 0.8126, 0.4526, 0.8658], ["O", 0.4897, 0.6167, 0.8545], ["Zr", 0.9789, 0.6625, 0.6929], ["O", 0.1589, 0.8258, 0.9619], ["O", 0.3001, 0.115, 0.7888], ["N", 0.1623, 0.8249, 0.7758], ["Lu", 0.646, 0.4736, 0.9361]]}, "structure_after_r2scan": {"lattice_angstrom": [[9.228, 5.328, 0.0], [-9.228, 5.328, 0.0], [0.0, 0.0, 44.099]], "sites_fractional": [["Si", 0.0007, 0.5026, 0.6209], ["Si", 0.1648, 0.8336, 0.6213], ["Si", 0.0019, 0.0026, 0.6204], ["Si", 0.1662, 0.3344, 0.6214], ["Si", 0.3299, 0.6637, 0.6213], ["Si", 0.332, 0.1685, 0.6227], ["Si", 0.5015, 0.4998, 0.6231], ["Si", 0.6654, 0.8339, 0.6205], ["Si", 0.4979, 0.9993, 0.6203], ["Si", 0.6673, 0.3334, 0.6231], ["Si", 0.8347, 0.6699, 0.621], ["Si", 0.832, 0.1653, 0.6214], ["C", 0.1669, 0.6683, 0.6069], ["C", 0.3315, 0.0013, 0.6078], ["C", 0.1674, 0.1691, 0.6073], ["C", 0.3342, 0.4998, 0.6079], ["C", 0.4974, 0.8317, 0.6074], ["C", 0.4998, 0.3332, 0.6082], ["C", 0.6663, 0.667, 0.6076], ["C", 0.8333, 0.9998, 0.607], ["C", 0.6658, 0.1662, 0.6071], ["C", 0.8333, 0.5017, 0.6079], ["C", 0.0005, 0.8351, 0.6067], ["C", 0.9994, 0.3342, 0.6077], ["Si", 0.1668, 0.667, 0.5642], ["Si", 0.3329, 0.0006, 0.5646], ["Si", 0.1672, 0.1674, 0.5644], ["Si", 0.3337, 0.4997, 0.5647], ["Si", 0.4993, 0.8327, 0.5643], ["Si", 0.4998, 0.3331, 0.5651], ["Si", 0.6664, 0.6662, 0.5646], ["Si", 0.8332, 0.9998, 0.5642], ["Si", 0.6664, 0.1668, 0.5645], ["Si", 0.833, 0.5, 0.5647], ["Si", 0.0001, 0.8335, 0.5641], ["Si", 0.9998, 0.3334, 0.5645], ["C", 0.1667, 0.5, 0.5502], ["C", 0.3333, 0.8333, 0.5502], ["C", 0.1667, 1.0, 0.5502], ["C", 0.3333, 0.3333, 0.5502], ["C", 0.5, 0.6667, 0.5502], ["C", 0.5, 0.1667, 0.5502], ["C", 0.6667, 0.5, 0.5502], ["C", 0.8333, 0.8333, 0.5502], ["C", 0.6667, 1.0, 0.5502], ["C", 0.8333, 0.3333, 0.5502], ["C", 0.0, 0.6667, 0.5502], ["C", 0.0, 0.1667, 0.5502], ["Si", 0.1667, 0.5, 0.5072], ["Si", 0.3333, 0.8333, 0.5072], ["Si", 0.1667, 1.0, 0.5072], ["Si", 0.3333, 0.3333, 0.5072], ["Si", 0.5, 0.6667, 0.5072], ["Si", 0.5, 0.1667, 0.5072], ["Si", 0.6667, 0.5, 0.5072], ["Si", 0.8333, 0.8333, 0.5072], ["Si", 0.6667, 1.0, 0.5072], ["Si", 0.8333, 0.3333, 0.5072], ["Si", 0.0, 0.6667, 0.5072], ["Si", 0.0, 0.1667, 0.5072], ["C", 0.1667, 0.6667, 0.4929], ["C", 0.3333, 0.0, 0.4929], ["C", 0.1667, 0.1667, 0.4929], ["C", 0.3333, 0.5, 0.4929], ["C", 0.5, 0.8333, 0.4929], ["C", 0.5, 0.3333, 0.4929], ["C", 0.6667, 0.6667, 0.4929], ["C", 0.8333, 0.0, 0.4929], ["C", 0.6667, 0.1667, 0.4929], ["C", 0.8333, 0.5, 0.4929], ["C", 0.0, 0.8333, 0.4929], ["C", 0.0, 0.3333, 0.4929], ["Si", 0.1667, 0.6667, 0.4501], ["Si", 0.3333, 0.0, 0.4501], ["Si", 0.1667, 0.1667, 0.4501], ["Si", 0.3333, 0.5, 0.4501], ["Si", 0.5, 0.8333, 0.4501], ["Si", 0.5, 0.3333, 0.4501], ["Si", 0.6667, 0.6667, 0.4501], ["Si", 0.8333, 0.0, 0.4501], ["Si", 0.6667, 0.1667, 0.4501], ["Si", 0.8333, 0.5, 0.4501], ["Si", 0.0, 0.8333, 0.4501], ["Si", 0.0, 0.3333, 0.4501], ["C", 1.0, 0.5, 0.436], ["C", 0.1667, 0.8333, 0.436], ["C", 0.0, 0.0, 0.436], ["C", 0.1667, 0.3333, 0.436], ["C", 0.3333, 0.6667, 0.436], ["C", 0.3333, 0.1667, 0.436], ["C", 0.5, 0.5, 0.436], ["C", 0.6667, 0.8333, 0.436], ["C", 0.5, 1.0, 0.436], ["C", 0.6667, 0.3333, 0.436], ["C", 0.8333, 0.6667, 0.436], ["C", 0.8333, 0.1667, 0.436], ["Si", 1.0, 0.5, 0.393], ["Si", 0.1667, 0.8333, 0.393], ["Si", 0.0, 0.0, 0.393], ["Si", 0.1667, 0.3333, 0.393], ["Si", 0.3333, 0.6667, 0.393], ["Si", 0.3333, 0.1667, 0.393], ["Si", 0.5, 0.5, 0.393], ["Si", 0.6667, 0.8333, 0.393], ["Si", 0.5, 1.0, 0.393], ["Si", 0.6667, 0.3333, 0.393], ["Si", 0.8333, 0.6667, 0.393], ["Si", 0.8333, 0.1667, 0.393], ["C", 0.1667, 0.6667, 0.3787], ["C", 0.3333, 0.0, 0.3787], ["C", 0.1667, 0.1667, 0.3787], ["C", 0.3333, 0.5, 0.3787], ["C", 0.5, 0.8333, 0.3787], ["C", 0.5, 0.3333, 0.3787], ["C", 0.6667, 0.6667, 0.3787], ["C", 0.8333, 0.0, 0.3787], ["C", 0.6667, 0.1667, 0.3787], ["C", 0.8333, 0.5, 0.3787], ["C", 0.0, 0.8333, 0.3787], ["C", 0.0, 0.3333, 0.3787], ["H", 0.1667, 0.6667, 0.3545], ["H", 0.3333, 0.0, 0.3545], ["H", 0.1667, 0.1667, 0.3545], ["H", 0.3333, 0.5, 0.3545], ["H", 0.5, 0.8333, 0.3545], ["H", 0.5, 0.3333, 0.3545], ["H", 0.6667, 0.6667, 0.3545], ["H", 0.8333, 0.0, 0.3545], ["H", 0.6667, 0.1667, 0.3545], ["H", 0.8333, 0.5, 0.3545], ["H", 0.0, 0.8333, 0.3545], ["H", 0.0, 0.3333, 0.3545], ["Si", 0.9988, 0.4981, 0.9982], ["Si", 0.1641, 0.8296, 0.9996], ["Si", 0.0035, 0.0013, 0.999], ["Si", 0.168, 0.3352, 0.9988], ["Si", 0.3335, 0.6692, 0.0021], ["Si", 0.3362, 0.1651, 0.0001], ["Si", 0.5002, 0.5015, 0.9994], ["Si", 0.6673, 0.8332, 0.9985], ["Si", 0.4979, 0.9959, 0.0016], ["Si", 0.667, 0.3306, 0.0015], ["Si", 0.8293, 0.6621, 0.9994], ["Si", 0.8343, 0.1646, 0.0002], ["C", 0.1647, 0.6652, 0.0145], ["C", 0.3311, 0.9971, 0.0143], ["C", 0.1691, 0.1678, 0.0134], ["C", 0.333, 0.5003, 0.0142], ["C", 0.5024, 0.8329, 0.015], ["C", 0.5006, 0.3334, 0.0141], ["C", 0.6666, 0.667, 0.0137], ["C", 0.8354, 0.999, 0.0135], ["C", 0.6669, 0.1638, 0.0145], ["C", 0.8329, 0.4986, 0.0142], ["C", 0.9979, 0.8315, 0.0129], ["C", 0.0003, 0.332, 0.0135], ["Si", 0.1657, 0.6661, 0.057], ["Si", 0.3324, 0.9991, 0.0571], ["Si", 0.1668, 0.1671, 0.0566], ["Si", 0.333, 0.4996, 0.057], ["Si", 0.5009, 0.8332, 0.0573], ["Si", 0.5, 0.3337, 0.057], ["Si", 0.6666, 0.6668, 0.0567], ["Si", 0.8338, 0.9996, 0.0566], ["Si", 0.667, 0.1661, 0.0573], ["Si", 0.8335, 0.5, 0.0569], ["Si", 0.9993, 0.8328, 0.0565], ["Si", 0.0003, 0.3332, 0.0566], ["C", 0.1667, 0.5, 0.0712], ["C", 0.3333, 0.8333, 0.0712], ["C", 0.1667, 1.0, 0.0712], ["C", 0.3333, 0.3333, 0.0712], ["C", 0.5, 0.6667, 0.0712], ["C", 0.5, 0.1667, 0.0712], ["C", 0.6667, 0.5, 0.0712], ["C", 0.8333, 0.8333, 0.0712], ["C", 0.6667, 1.0, 0.0712], ["C", 0.8333, 0.3333, 0.0712], ["C", 0.0, 0.6667, 0.0712], ["C", 0.0, 0.1667, 0.0712], ["Si", 0.1667, 0.5, 0.1142], ["Si", 0.3333, 0.8333, 0.1142], ["Si", 0.1667, 1.0, 0.1142], ["Si", 0.3333, 0.3333, 0.1142], ["Si", 0.5, 0.6667, 0.1142], ["Si", 0.5, 0.1667, 0.1142], ["Si", 0.6667, 0.5, 0.1142], ["Si", 0.8333, 0.8333, 0.1142], ["Si", 0.6667, 1.0, 0.1142], ["Si", 0.8333, 0.3333, 0.1142], ["Si", 0.0, 0.6667, 0.1142], ["Si", 0.0, 0.1667, 0.1142], ["C", 0.1667, 0.6667, 0.1285], ["C", 0.3333, 0.0, 0.1285], ["C", 0.1667, 0.1667, 0.1285], ["C", 0.3333, 0.5, 0.1285], ["C", 0.5, 0.8333, 0.1285], ["C", 0.5, 0.3333, 0.1285], ["C", 0.6667, 0.6667, 0.1285], ["C", 0.8333, 0.0, 0.1285], ["C", 0.6667, 0.1667, 0.1285], ["C", 0.8333, 0.5, 0.1285], ["C", 0.0, 0.8333, 0.1285], ["C", 0.0, 0.3333, 0.1285], ["Si", 0.1667, 0.6667, 0.1713], ["Si", 0.3333, 0.0, 0.1713], ["Si", 0.1667, 0.1667, 0.1713], ["Si", 0.3333, 0.5, 0.1713], ["Si", 0.5, 0.8333, 0.1713], ["Si", 0.5, 0.3333, 0.1713], ["Si", 0.6667, 0.6667, 0.1713], ["Si", 0.8333, 0.0, 0.1713], ["Si", 0.6667, 0.1667, 0.1713], ["Si", 0.8333, 0.5, 0.1713], ["Si", 0.0, 0.8333, 0.1713], ["Si", 0.0, 0.3333, 0.1713], ["C", 1.0, 0.5, 0.1854], ["C", 0.1667, 0.8333, 0.1854], ["C", 0.0, 0.0, 0.1854], ["C", 0.1667, 0.3333, 0.1854], ["C", 0.3333, 0.6667, 0.1854], ["C", 0.3333, 0.1667, 0.1854], ["C", 0.5, 0.5, 0.1854], ["C", 0.6667, 0.8333, 0.1854], ["C", 0.5, 1.0, 0.1854], ["C", 0.6667, 0.3333, 0.1854], ["C", 0.8333, 0.6667, 0.1854], ["C", 0.8333, 0.1667, 0.1854], ["Si", 1.0, 0.5, 0.2284], ["Si", 0.1667, 0.8333, 0.2284], ["Si", 0.0, 0.0, 0.2284], ["Si", 0.1667, 0.3333, 0.2284], ["Si", 0.3333, 0.6667, 0.2284], ["Si", 0.3333, 0.1667, 0.2284], ["Si", 0.5, 0.5, 0.2284], ["Si", 0.6667, 0.8333, 0.2284], ["Si", 0.5, 1.0, 0.2284], ["Si", 0.6667, 0.3333, 0.2284], ["Si", 0.8333, 0.6667, 0.2284], ["Si", 0.8333, 0.1667, 0.2284], ["C", 0.1667, 0.6667, 0.2427], ["C", 0.3333, 0.0, 0.2427], ["C", 0.1667, 0.1667, 0.2427], ["C", 0.3333, 0.5, 0.2427], ["C", 0.5, 0.8333, 0.2427], ["C", 0.5, 0.3333, 0.2427], ["C", 0.6667, 0.6667, 0.2427], ["C", 0.8333, 0.0, 0.2427], ["C", 0.6667, 0.1667, 0.2427], ["C", 0.8333, 0.5, 0.2427], ["C", 0.0, 0.8333, 0.2427], ["C", 0.0, 0.3333, 0.2427], ["H", 0.1667, 0.6667, 0.2669], ["H", 0.3333, 0.0, 0.2669], ["H", 0.1667, 0.1667, 0.2669], ["H", 0.3333, 0.5, 0.2669], ["H", 0.5, 0.8333, 0.2669], ["H", 0.5, 0.3333, 0.2669], ["H", 0.6667, 0.6667, 0.2669], ["H", 0.8333, 0.0, 0.2669], ["H", 0.6667, 0.1667, 0.2669], ["H", 0.8333, 0.5, 0.2669], ["H", 0.0, 0.8333, 0.2669], ["H", 0.0, 0.3333, 0.2669], ["O", 0.0168, 0.0156, 0.9611], ["O", 0.9141, 0.5231, 0.7813], ["Lu", 0.1216, 0.9913, 0.7604], ["O", 0.8828, 0.2612, 0.7795], ["O", 0.4782, 0.0019, 0.9033], ["O", 0.0368, 0.1332, 0.9077], ["Zr", 0.295, 0.7539, 0.7516], ["O", 0.3183, 0.3775, 0.9035], ["Zr", 0.3479, 0.5275, 0.9378], ["O", 0.3481, 0.3305, 0.7151], ["O", 0.9862, 0.4999, 0.7162], ["O", 0.4512, 0.8825, 0.7859], ["O", 0.8479, 0.2873, 0.8405], ["Zr", 0.1591, 0.1761, 0.6925], ["O", 0.7735, 0.5914, 0.8986], ["O", 0.2318, 0.5634, 0.7792], ["O", 0.1594, 0.8316, 0.6588], ["O", 0.3179, 0.6549, 0.9056], ["N", 0.7387, 0.98, 0.7639], ["O", 0.3391, 0.1624, 0.9628], ["O", 0.3383, 0.6792, 0.9649], ["O", 0.0149, 0.5877, 0.8402], ["O", 0.6626, 0.3196, 0.964], ["Zr", 0.7184, 0.7863, 0.7582], ["Lu", 0.9608, 0.7084, 0.8068], ["N", 0.4578, 0.8963, 0.7152], ["O", 0.1219, 0.8976, 0.8366], ["N", 0.8552, 0.8902, 0.8785], ["O", 0.2676, 0.0956, 0.8953], ["O", 0.0938, 0.3111, 0.7156], ["Zr", 0.306, 0.3748, 0.854], ["O", 0.9472, 0.0293, 0.7129], ["O", 0.906, 0.8368, 0.7791], ["Lu", 0.8374, 0.9726, 0.9303], ["O", 0.6307, 0.2507, 0.7784], ["O", 0.4919, 0.989, 0.9645], ["O", 0.198, 0.0299, 0.7142], ["Zr", 0.3256, 0.9668, 0.6919], ["O", 0.0062, 0.0076, 0.6579], ["Lu", 0.9888, 0.3325, 0.9313], ["Zr", 0.5349, 0.3692, 0.6925], ["O", 0.8187, 0.6463, 0.9617], ["O", 0.1512, 0.7869, 0.8992], ["O", 0.7946, 0.1323, 0.9053], ["Zr", 0.6684, 0.0737, 0.7956], ["Zr", 0.306, 0.9275, 0.8111], ["Zr", 0.7062, 0.6805, 0.8664], ["Zr", 0.6685, 0.1611, 0.6845], ["O", 0.163, 0.3347, 0.6592], ["Zr", 0.9202, 0.1558, 0.7458], ["O", 0.1029, 0.1751, 0.8495], ["O", 0.014, 0.5167, 0.6583], ["O", 0.6629, 0.8339, 0.6582], ["Lu", 0.4128, 0.6636, 0.815], ["O", 0.2075, 0.4918, 0.8435], ["N", 0.6694, 0.3289, 0.6617], ["N", 0.4983, 0.5065, 0.9603], ["O", 0.3201, 0.6523, 0.6591], ["Lu", 0.8603, 0.111, 0.8609], ["O", 0.5089, 0.4995, 0.6602], ["O", 0.8316, 0.1599, 0.9622], ["O", 0.3248, 0.7842, 0.8406], ["O", 0.4957, 0.167, 0.7057], ["O", 0.4967, 0.1044, 0.8321], ["Zr", 0.4849, 0.7557, 0.692], ["O", 0.6749, 0.8428, 0.9615], ["Lu", 0.2947, 0.4145, 0.7575], ["O", 0.1834, 0.7656, 0.7124], ["O", 0.319, 0.5943, 0.7192], ["Lu", 0.4844, 0.2852, 0.806], ["Lu", 0.9861, 0.6538, 0.9326], ["O", 0.3562, 0.3985, 0.8063], ["Zr", 0.8382, 0.8521, 0.686], ["N", 0.1759, 0.3433, 0.9585], ["Lu", 0.3304, 0.836, 0.933], ["Zr", 0.4613, 0.1412, 0.8762], ["Zr", 0.1827, 0.6509, 0.8718], ["Lu", 0.0258, 0.4356, 0.8092], ["O", 0.6879, 0.4631, 0.7247], ["O", 0.3201, 0.1659, 0.6606], ["O", 0.9886, 0.4839, 0.8972], ["Zr", 0.0769, 0.9953, 0.8703], ["O", 0.8482, 0.6887, 0.6586], ["O", 0.6301, 0.2952, 0.9002], ["O", 0.1118, 0.1928, 0.7648], ["O", 0.492, 0.9914, 0.6579], ["O", 0.9126, 0.7637, 0.7158], ["Lu", 0.6423, 0.1462, 0.9347], ["Zr", 0.1424, 0.4814, 0.6903], ["O", 0.7645, 0.59, 0.8352], ["O", 0.5332, 0.6458, 0.7761], ["Zr", 0.2081, 0.1873, 0.9338], ["O", 0.788, 0.2217, 0.7223], ["N", 0.9946, 0.4944, 0.9598], ["Zr", 0.7915, 0.3839, 0.7498], ["O", 0.6982, 0.9786, 0.8301], ["O", 0.8232, 0.157, 0.6582], ["O", 0.4623, 0.3166, 0.8537], ["O", 0.6548, 0.7557, 0.7134], ["Lu", 0.8196, 0.4431, 0.866], ["O", 0.4987, 0.6064, 0.855], ["Zr", 0.9896, 0.662, 0.6916], ["O", 0.1578, 0.8201, 0.9621], ["O", 0.3063, 0.1032, 0.7898], ["N", 0.1705, 0.8131, 0.7762], ["Lu", 0.6412, 0.4644, 0.9361]]}, "definitions": "The barrier for holes is the channel's valence edge less the insulator's, and that for electrons is the insulator's conduction edge less the channel's. By our own rule, the glass's valence edge passes over one filled level for every 20 anions, which in oxides usually puts it 0.2 to 0.7 eV under the highest, and with nitrogen can put it further. Its conduction edge passes over up to as many empty levels that are spread over fewer than ten atoms.", "run_times": ["r²SCAN and HSE06 on the channel's crystal (8 atoms): 8 s on 16 vCPUs (Intel Xeon).", "melt, quench and vibrations of the glass with PET-MAD, 6 runs (95 atoms): 1,114 to 2,303 s each on 4 vCPUs (AMD EPYC, Intel Xeon).", "r²SCAN relaxation of the glass in the DFT code, 6 runs (95 atoms): 210 to 683 s each on 16 vCPUs (Intel Xeon).", "levels of the glass in the DFT code, once with HSE06 and twice with dielectric-dependent PBE0, 6 runs (95 atoms): 514 to 1,696 s each on 16 vCPUs (Intel Xeon).", "melt and quench of the insulator on the channel with PET-MAD, 10 runs (274 atoms): 1,261 to 1,899 s each on 16 vCPUs (AMD EPYC).", "r²SCAN relaxation of the stack in the DFT code, 10 runs (370 atoms): 257 to 651 s each on 16 vCPUs (Intel Xeon)."]}